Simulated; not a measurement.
{"material": "amorphous Y₀.₇Al₀.₃O₁.₂₉N₀.₁₄ on 4H-SiC", "family": "amorphous insulators on GaN and silicon carbide", "design": {"channel": "4H-SiC", "host": "Y", "guest": "Al", "share": 0.3, "nitrogen": 0.1}, "what": "one periodic stack of amorphous Y₀.₇Al₀.₃O₁.₂₉N₀.₁₄ and 4H-SiC(0001), with two interfaces", "formula": "Al12Y29C120H24N7O63Si120", "method": "Quenched from the melt with the learned potential PET-MAD, and partly relaxed in r²SCAN with the channel's inner planes held. The barriers use this stack's line-up, HSE06 edges for the channel, and dielectric-dependent PBE0 edges for the vibrating glass. The channel is two mirrored halves, whose backs are capped with hydrogen and face each other across a gap.", "check_against_measurements": {"summary": "Barriers for holes were compared with 18 photoemission values from three groups, mostly of simple oxides on GaN. A change of insulator within one group's values was 0.63 eV off, against 1.03 eV for predicting no change, but among the metal oxides alone it was hardly better than predicting no change. Barriers for electrons failed the same check (1.6 eV off, no better than no change), and oxynitrides, the interface's own dipole and the other properties are unchecked.", "properties": {"barrier for holes": {"bar": "missed, with an error in a change of 0.63 eV, where 0.5 was allowed and predicting no change gives 1.03", "least_change_taken_as_resolved": "0.65 eV"}}, "failed": {"barrier for electrons": "an error in a change of 1.63 eV, against a bar of 0.50 and 1.60 for predicting no change"}}, "known_limit": "Against 12 measured cases on GaN and SiC, ten of this method's conduction edges were within about 0.8 eV, as often high as low. MgO's was about 3 eV too low, and that of an oxide of Al and Ti 1.5 eV too high. So a change in the barrier for electrons between insulators was no better than predicting none.", "caveats": ["By our own rule, a cell is partly crystallised if its cations' strongest Bragg peak is over half a perfect crystal's. Glassy ones have 0.15 to 0.4 of it, and some lie between.", "The hybrid's gaps of these glasses can miss those of real films by about 2 eV either way. Silica's is 9.9 eV against a measured 8.9 (Afanas'ev and Stesmans, 2000), and MgO's barriers on GaN are 2.3 eV for holes and 0.1 for electrons, against a measured 1.2 and 2.8 (Supardan and colleagues, 2019)."], "quench_ps": 13.8, "partly_crystallised": false, "strongest_bragg_peak_of_the_cations": 0.241, "barriers_ev": {"electrons": 0.289, "holes": 1.656}, "r2scan_gap_at_one_k_point_ev": 2.923, "largest_force_left_ev_angstrom": 0.101, "structure_from_learned_potential": {"lattice_angstrom": [[9.228, 5.328, 0.0], [-9.228, 5.328, 0.0], [0.0, 0.0, 45.342]], "sites_fractional": [["Si", 0.9983, 0.4998, 0.6052], ["Si", 0.1666, 0.833, 0.6055], ["Si", 0.0008, 0.9992, 0.6055], ["Si", 0.1598, 0.3307, 0.6039], ["Si", 0.3352, 0.6683, 0.6022], ["Si", 0.3313, 0.1741, 0.6049], ["Si", 0.4977, 0.5031, 0.6013], ["Si", 0.6674, 0.8353, 0.6057], ["Si", 0.4996, 0.0011, 0.6086], ["Si", 0.6624, 0.3379, 0.6061], ["Si", 0.8306, 0.6673, 0.6048], ["Si", 0.8295, 0.1672, 0.6033], ["C", 0.1658, 0.668, 0.5907], ["C", 0.3323, 0.0025, 0.5932], ["C", 0.1634, 0.1662, 0.5904], ["C", 0.3283, 0.4983, 0.5897], ["C", 0.5017, 0.8372, 0.5911], ["C", 0.4977, 0.335, 0.5898], ["C", 0.6675, 0.6701, 0.59], ["C", 0.8343, 0.0006, 0.5912], ["C", 0.6619, 0.1682, 0.5918], ["C", 0.8326, 0.5016, 0.5914], ["C", 0.0, 0.8324, 0.5918], ["C", 0.9965, 0.3344, 0.5903], ["Si", 0.1662, 0.6672, 0.5489], ["Si", 0.3335, 0.0003, 0.55], ["Si", 0.1659, 0.1663, 0.5489], ["Si", 0.3321, 0.4993, 0.5483], ["Si", 0.5009, 0.835, 0.5493], ["Si", 0.4997, 0.333, 0.5486], ["Si", 0.6673, 0.6677, 0.5486], ["Si", 0.8335, 0.9999, 0.5493], ["Si", 0.665, 0.1666, 0.5497], ["Si", 0.833, 0.5, 0.5494], ["Si", 0.0001, 0.833, 0.5493], ["Si", 0.9992, 0.3337, 0.5488], ["C", 0.1667, 0.5, 0.5351], ["C", 0.3333, 0.8333, 0.5351], ["C", 0.1667, 1.0, 0.5351], ["C", 0.3333, 0.3333, 0.5351], ["C", 0.5, 0.6667, 0.5351], ["C", 0.5, 0.1667, 0.5351], ["C", 0.6667, 0.5, 0.5351], ["C", 0.8333, 0.8333, 0.5351], ["C", 0.6667, 1.0, 0.5351], ["C", 0.8333, 0.3333, 0.5351], ["C", 0.0, 0.6667, 0.5351], ["C", 0.0, 0.1667, 0.5351], ["Si", 0.1667, 0.5, 0.4933], ["Si", 0.3333, 0.8333, 0.4933], ["Si", 0.1667, 1.0, 0.4933], ["Si", 0.3333, 0.3333, 0.4933], ["Si", 0.5, 0.6667, 0.4933], ["Si", 0.5, 0.1667, 0.4933], ["Si", 0.6667, 0.5, 0.4933], ["Si", 0.8333, 0.8333, 0.4933], ["Si", 0.6667, 1.0, 0.4933], ["Si", 0.8333, 0.3333, 0.4933], ["Si", 0.0, 0.6667, 0.4933], ["Si", 0.0, 0.1667, 0.4933], ["C", 0.1667, 0.6667, 0.4794], ["C", 0.3333, 0.0, 0.4794], ["C", 0.1667, 0.1667, 0.4794], ["C", 0.3333, 0.5, 0.4794], ["C", 0.5, 0.8333, 0.4794], ["C", 0.5, 0.3333, 0.4794], ["C", 0.6667, 0.6667, 0.4794], ["C", 0.8333, 0.0, 0.4794], ["C", 0.6667, 0.1667, 0.4794], ["C", 0.8333, 0.5, 0.4794], ["C", 0.0, 0.8333, 0.4794], ["C", 0.0, 0.3333, 0.4794], ["Si", 0.1667, 0.6667, 0.4378], ["Si", 0.3333, 0.0, 0.4378], ["Si", 0.1667, 0.1667, 0.4378], ["Si", 0.3333, 0.5, 0.4378], ["Si", 0.5, 0.8333, 0.4378], ["Si", 0.5, 0.3333, 0.4378], ["Si", 0.6667, 0.6667, 0.4378], ["Si", 0.8333, 0.0, 0.4378], ["Si", 0.6667, 0.1667, 0.4378], ["Si", 0.8333, 0.5, 0.4378], ["Si", 0.0, 0.8333, 0.4378], ["Si", 0.0, 0.3333, 0.4378], ["C", 1.0, 0.5, 0.424], ["C", 0.1667, 0.8333, 0.424], ["C", 0.0, 0.0, 0.424], ["C", 0.1667, 0.3333, 0.424], ["C", 0.3333, 0.6667, 0.424], ["C", 0.3333, 0.1667, 0.424], ["C", 0.5, 0.5, 0.424], ["C", 0.6667, 0.8333, 0.424], ["C", 0.5, 1.0, 0.424], ["C", 0.6667, 0.3333, 0.424], ["C", 0.8333, 0.6667, 0.424], ["C", 0.8333, 0.1667, 0.424], ["Si", 1.0, 0.5, 0.3823], ["Si", 0.1667, 0.8333, 0.3823], ["Si", 0.0, 0.0, 0.3823], ["Si", 0.1667, 0.3333, 0.3823], ["Si", 0.3333, 0.6667, 0.3823], ["Si", 0.3333, 0.1667, 0.3823], ["Si", 0.5, 0.5, 0.3823], ["Si", 0.6667, 0.8333, 0.3823], ["Si", 0.5, 1.0, 0.3823], ["Si", 0.6667, 0.3333, 0.3823], ["Si", 0.8333, 0.6667, 0.3823], ["Si", 0.8333, 0.1667, 0.3823], ["C", 0.1667, 0.6667, 0.3684], ["C", 0.3333, 0.0, 0.3684], ["C", 0.1667, 0.1667, 0.3684], ["C", 0.3333, 0.5, 0.3684], ["C", 0.5, 0.8333, 0.3684], ["C", 0.5, 0.3333, 0.3684], ["C", 0.6667, 0.6667, 0.3684], ["C", 0.8333, 0.0, 0.3684], ["C", 0.6667, 0.1667, 0.3684], ["C", 0.8333, 0.5, 0.3684], ["C", 0.0, 0.8333, 0.3684], ["C", 0.0, 0.3333, 0.3684], ["H", 0.1667, 0.6667, 0.3448], ["H", 0.3333, 0.0, 0.3448], ["H", 0.1667, 0.1667, 0.3448], ["H", 0.3333, 0.5, 0.3448], ["H", 0.5, 0.8333, 0.3448], ["H", 0.5, 0.3333, 0.3448], ["H", 0.6667, 0.6667, 0.3448], ["H", 0.8333, 0.0, 0.3448], ["H", 0.6667, 0.1667, 0.3448], ["H", 0.8333, 0.5, 0.3448], ["H", 0.0, 0.8333, 0.3448], ["H", 0.0, 0.3333, 0.3448], ["Si", 0.0074, 0.511, 0.9993], ["Si", 0.1699, 0.8354, 0.0006], ["Si", 0.0074, 0.0119, 0.9988], ["Si", 0.1706, 0.3415, 0.9999], ["Si", 0.3403, 0.6703, 0.999], ["Si", 0.3308, 0.1668, 0.9999], ["Si", 0.5053, 0.5036, 0.9996], ["Si", 0.6654, 0.8383, 0.0009], ["Si", 0.5005, 0.0037, 0.001], ["Si", 0.6688, 0.3394, 0.0005], ["Si", 0.8366, 0.6764, 0.9986], ["Si", 0.832, 0.1723, 0.9997], ["C", 0.1723, 0.6711, 0.0142], ["C", 0.3339, 0.003, 0.0144], ["C", 0.1695, 0.1741, 0.014], ["C", 0.3384, 0.5041, 0.0138], ["C", 0.5008, 0.8377, 0.0148], ["C", 0.5004, 0.3345, 0.0134], ["C", 0.6692, 0.6719, 0.0137], ["C", 0.8368, 0.0066, 0.0127], ["C", 0.6682, 0.1718, 0.0141], ["C", 0.8369, 0.5073, 0.0127], ["C", 0.0041, 0.8414, 0.0126], ["C", 0.0002, 0.3384, 0.0127], ["Si", 0.1678, 0.6673, 0.0556], ["Si", 0.3333, 0.0002, 0.0558], ["Si", 0.1672, 0.1678, 0.0555], ["Si", 0.3344, 0.5008, 0.0553], ["Si", 0.4995, 0.8335, 0.0558], ["Si", 0.4997, 0.3333, 0.0554], ["Si", 0.6669, 0.6674, 0.0553], ["Si", 0.8342, 0.0014, 0.0552], ["Si", 0.6671, 0.1675, 0.0558], ["Si", 0.8341, 0.5015, 0.0551], ["Si", 0.0006, 0.8348, 0.055], ["Si", 0.9998, 0.3342, 0.0552], ["C", 0.1667, 0.5, 0.0693], ["C", 0.3333, 0.8333, 0.0693], ["C", 0.1667, 1.0, 0.0693], ["C", 0.3333, 0.3333, 0.0693], ["C", 0.5, 0.6667, 0.0693], ["C", 0.5, 0.1667, 0.0693], ["C", 0.6667, 0.5, 0.0693], ["C", 0.8333, 0.8333, 0.0693], ["C", 0.6667, 1.0, 0.0693], ["C", 0.8333, 0.3333, 0.0693], ["C", 0.0, 0.6667, 0.0693], ["C", 0.0, 0.1667, 0.0693], ["Si", 0.1667, 0.5, 0.1111], ["Si", 0.3333, 0.8333, 0.1111], ["Si", 0.1667, 1.0, 0.1111], ["Si", 0.3333, 0.3333, 0.1111], ["Si", 0.5, 0.6667, 0.1111], ["Si", 0.5, 0.1667, 0.1111], ["Si", 0.6667, 0.5, 0.1111], ["Si", 0.8333, 0.8333, 0.1111], ["Si", 0.6667, 1.0, 0.1111], ["Si", 0.8333, 0.3333, 0.1111], ["Si", 0.0, 0.6667, 0.1111], ["Si", 0.0, 0.1667, 0.1111], ["C", 0.1667, 0.6667, 0.125], ["C", 0.3333, 0.0, 0.125], ["C", 0.1667, 0.1667, 0.125], ["C", 0.3333, 0.5, 0.125], ["C", 0.5, 0.8333, 0.125], ["C", 0.5, 0.3333, 0.125], ["C", 0.6667, 0.6667, 0.125], ["C", 0.8333, 0.0, 0.125], ["C", 0.6667, 0.1667, 0.125], ["C", 0.8333, 0.5, 0.125], ["C", 0.0, 0.8333, 0.125], ["C", 0.0, 0.3333, 0.125], ["Si", 0.1667, 0.6667, 0.1666], ["Si", 0.3333, 0.0, 0.1666], ["Si", 0.1667, 0.1667, 0.1666], ["Si", 0.3333, 0.5, 0.1666], ["Si", 0.5, 0.8333, 0.1666], ["Si", 0.5, 0.3333, 0.1666], ["Si", 0.6667, 0.6667, 0.1666], ["Si", 0.8333, 0.0, 0.1666], ["Si", 0.6667, 0.1667, 0.1666], ["Si", 0.8333, 0.5, 0.1666], ["Si", 0.0, 0.8333, 0.1666], ["Si", 0.0, 0.3333, 0.1666], ["C", 1.0, 0.5, 0.1804], ["C", 0.1667, 0.8333, 0.1804], ["C", 0.0, 0.0, 0.1804], ["C", 0.1667, 0.3333, 0.1804], ["C", 0.3333, 0.6667, 0.1804], ["C", 0.3333, 0.1667, 0.1804], ["C", 0.5, 0.5, 0.1804], ["C", 0.6667, 0.8333, 0.1804], ["C", 0.5, 1.0, 0.1804], ["C", 0.6667, 0.3333, 0.1804], ["C", 0.8333, 0.6667, 0.1804], ["C", 0.8333, 0.1667, 0.1804], ["Si", 1.0, 0.5, 0.2221], ["Si", 0.1667, 0.8333, 0.2221], ["Si", 0.0, 0.0, 0.2221], ["Si", 0.1667, 0.3333, 0.2221], ["Si", 0.3333, 0.6667, 0.2221], ["Si", 0.3333, 0.1667, 0.2221], ["Si", 0.5, 0.5, 0.2221], ["Si", 0.6667, 0.8333, 0.2221], ["Si", 0.5, 1.0, 0.2221], ["Si", 0.6667, 0.3333, 0.2221], ["Si", 0.8333, 0.6667, 0.2221], ["Si", 0.8333, 0.1667, 0.2221], ["C", 0.1667, 0.6667, 0.236], ["C", 0.3333, 0.0, 0.236], ["C", 0.1667, 0.1667, 0.236], ["C", 0.3333, 0.5, 0.236], ["C", 0.5, 0.8333, 0.236], ["C", 0.5, 0.3333, 0.236], ["C", 0.6667, 0.6667, 0.236], ["C", 0.8333, 0.0, 0.236], ["C", 0.6667, 0.1667, 0.236], ["C", 0.8333, 0.5, 0.236], ["C", 0.0, 0.8333, 0.236], ["C", 0.0, 0.3333, 0.236], ["H", 0.1667, 0.6667, 0.2596], ["H", 0.3333, 0.0, 0.2596], ["H", 0.1667, 0.1667, 0.2596], ["H", 0.3333, 0.5, 0.2596], ["H", 0.5, 0.8333, 0.2596], ["H", 0.5, 0.3333, 0.2596], ["H", 0.6667, 0.6667, 0.2596], ["H", 0.8333, 0.0, 0.2596], ["H", 0.6667, 0.1667, 0.2596], ["H", 0.8333, 0.5, 0.2596], ["H", 0.0, 0.8333, 0.2596], ["H", 0.0, 0.3333, 0.2596], ["O", 0.3377, 0.8495, 0.921], ["Y", 0.6397, 0.518, 0.8581], ["O", 0.1352, 0.2988, 0.6998], ["O", 0.9276, 0.8108, 0.7991], ["Y", 0.3367, 0.9699, 0.7456], ["O", 0.6044, 0.8565, 0.9124], ["O", 0.669, 0.3344, 0.9636], ["O", 0.6239, 0.9146, 0.7135], ["O", 0.2379, 0.6455, 0.6913], ["O", 0.2741, 0.0563, 0.9136], ["O", 0.126, 0.8577, 0.8652], ["Y", 0.3628, 0.9885, 0.8765], ["O", 0.6185, 0.71, 0.8423], ["N", 0.8544, 0.1649, 0.8951], ["Y", 0.0111, 0.5731, 0.8702], ["Y", 0.3555, 0.5844, 0.851], ["O", 0.8167, 0.6651, 0.6419], ["O", 0.7061, 0.5051, 0.8093], ["O", 0.5015, 0.5129, 0.6373], ["Y", 0.6894, 0.2077, 0.669], ["O", 0.3383, 0.2295, 0.7037], ["O", 0.909, 0.9578, 0.8545], ["O", 0.9615, 0.6018, 0.7656], ["Al", 0.153, 0.1039, 0.9303], ["O", 0.0646, 0.1936, 0.8099], ["O", 0.3262, 0.1925, 0.641], ["Al", 0.1768, 0.6545, 0.6559], ["Al", 0.9684, 0.8581, 0.878], ["O", 0.1711, 0.3508, 0.9641], ["O", 0.6483, 0.8261, 0.7804], ["Y", 0.1311, 0.1131, 0.7288], ["O", 0.6927, 0.0408, 0.8273], ["Al", 0.8454, 0.5678, 0.7359], ["Y", 0.3112, 0.2353, 0.8054], ["O", 0.7162, 0.6247, 0.7449], ["Al", 0.4916, 0.8438, 0.9428], ["O", 0.0175, 0.0366, 0.9625], ["O", 0.7366, 0.3761, 0.7342], ["Y", 0.7118, 0.1555, 0.74], ["Y", 0.66, 0.2303, 0.814], ["N", 0.3509, 0.6733, 0.961], ["Y", 0.5351, 0.3762, 0.7289], ["O", 0.0326, 0.5332, 0.9634], ["Y", 0.7177, 0.5258, 0.9308], ["O", 0.5392, 0.068, 0.7729], ["O", 0.1612, 0.5643, 0.9113], ["Y", 0.3301, 0.374, 0.6704], ["N", 0.4993, 0.9995, 0.6471], ["O", 0.8284, 0.169, 0.6394], ["O", 0.8618, 0.2412, 0.7], ["Al", 0.1997, 0.6844, 0.9424], ["O", 0.5348, 0.5016, 0.9016], ["O", 0.0067, 0.9901, 0.6418], ["O", 0.5187, 0.1183, 0.7091], ["Y", 0.5569, 0.5898, 0.793], ["Y", 0.9654, 0.1399, 0.6697], ["Al", 0.3284, 0.9899, 0.9443], ["O", 0.5174, 0.4975, 0.9636], ["O", 0.8476, 0.6679, 0.8846], ["Y", 0.9848, 0.8091, 0.6769], ["N", 0.5009, 0.0107, 0.9628], ["O", 0.5879, 0.1582, 0.9088], ["O", 0.9181, 0.0755, 0.7584], ["Y", 0.6661, 0.9104, 0.867], ["O", 0.1028, 0.3993, 0.7576], ["O", 0.9352, 0.9576, 0.7027], ["Y", 0.1396, 0.5783, 0.7894], ["O", 0.1704, 0.266, 0.9116], ["Y", 0.8228, 0.9843, 0.933], ["O", 0.9409, 0.6193, 0.7028], ["Y", 0.5084, 0.8188, 0.6718], ["O", 0.8143, 0.1752, 0.9614], ["O", 0.3313, 0.6667, 0.6386], ["O", 0.1822, 0.8317, 0.9638], ["Y", 0.4845, 0.8765, 0.8041], ["Al", 0.8886, 0.6261, 0.7995], ["Y", 0.0428, 0.2074, 0.8678], ["O", 0.3616, 0.6281, 0.8047], ["O", 0.2703, 0.8127, 0.7814], ["Al", 0.7517, 0.2623, 0.8892], ["O", 0.1655, 0.8165, 0.6441], ["Al", 0.6515, 0.5154, 0.6561], ["O", 0.6541, 0.8504, 0.9654], ["Y", 0.3597, 0.4816, 0.9322], ["O", 0.4279, 0.8272, 0.8547], ["O", 0.2207, 0.0594, 0.7686], ["Y", 0.055, 0.448, 0.7127], ["Y", 0.3476, 0.0572, 0.6738], ["O", 0.1482, 0.3187, 0.64], ["O", 0.7398, 0.3493, 0.857], ["O", 0.8394, 0.2628, 0.7844], ["Y", 0.755, 0.8511, 0.7364], ["O", 0.6668, 0.8343, 0.6417], ["N", 0.6566, 0.3572, 0.6434], ["Y", 0.1576, 0.8832, 0.8146], ["O", 0.3079, 0.1382, 0.9639], ["O", 0.121, 0.4377, 0.8564], ["Al", 0.6457, 0.1753, 0.9462], ["O", 0.8471, 0.4205, 0.9118], ["Y", 0.0062, 0.3559, 0.9312], ["Al", 0.9911, 0.2438, 0.7787], ["O", 0.0173, 0.5118, 0.6415], ["O", 0.8349, 0.6834, 0.963], ["O", 0.1833, 0.9373, 0.707], ["N", 0.389, 0.092, 0.829], ["O", 0.5689, 0.5106, 0.69], ["N", 0.0315, 0.6357, 0.8236], ["Y", 0.8525, 0.9605, 0.807], ["O", 0.4213, 0.427, 0.8346], ["O", 0.4299, 0.3833, 0.7696], ["O", 0.9938, 0.9727, 0.9083]]}, "structure_after_r2scan": {"lattice_angstrom": [[9.228, 5.328, 0.0], [-9.228, 5.328, 0.0], [0.0, 0.0, 45.342]], "sites_fractional": [["Si", 0.9969, 0.4974, 0.6047], ["Si", 0.1659, 0.8292, 0.6054], ["Si", 0.001, 0.9972, 0.6048], ["Si", 0.16, 0.3285, 0.6041], ["Si", 0.3341, 0.6654, 0.6033], ["Si", 0.3311, 0.1701, 0.6046], ["Si", 0.4985, 0.5011, 0.6021], ["Si", 0.6685, 0.8336, 0.6053], ["Si", 0.501, 0.9997, 0.6083], ["Si", 0.6628, 0.3362, 0.6064], ["Si", 0.829, 0.6641, 0.6044], ["Si", 0.83, 0.1664, 0.6036], ["C", 0.1661, 0.6654, 0.5908], ["C", 0.3321, 0.9994, 0.5931], ["C", 0.164, 0.1646, 0.5902], ["C", 0.3291, 0.4972, 0.5904], ["C", 0.5007, 0.8339, 0.5915], ["C", 0.4976, 0.3332, 0.59], ["C", 0.6665, 0.6679, 0.5899], ["C", 0.8344, 0.9999, 0.5911], ["C", 0.6629, 0.167, 0.5917], ["C", 0.8319, 0.4995, 0.5911], ["C", 0.9995, 0.8296, 0.5917], ["C", 0.9969, 0.3325, 0.5903], ["Si", 0.1664, 0.6666, 0.5489], ["Si", 0.3333, 0.9997, 0.5499], ["Si", 0.166, 0.1662, 0.5489], ["Si", 0.3323, 0.4992, 0.5487], ["Si", 0.5005, 0.8341, 0.5495], ["Si", 0.4997, 0.3329, 0.5488], ["Si", 0.6669, 0.6672, 0.5486], ["Si", 0.8335, 0.9999, 0.5492], ["Si", 0.6653, 0.1666, 0.5497], ["Si", 0.8328, 0.4995, 0.5493], ["Si", 0.0001, 0.8324, 0.5492], ["Si", 0.9993, 0.3332, 0.5488], ["C", 0.1667, 0.5, 0.5351], ["C", 0.3333, 0.8333, 0.5351], ["C", 0.1667, 1.0, 0.5351], ["C", 0.3333, 0.3333, 0.5351], ["C", 0.5, 0.6667, 0.5351], ["C", 0.5, 0.1667, 0.5351], ["C", 0.6667, 0.5, 0.5351], ["C", 0.8333, 0.8333, 0.5351], ["C", 0.6667, 1.0, 0.5351], ["C", 0.8333, 0.3333, 0.5351], ["C", 0.0, 0.6667, 0.5351], ["C", 0.0, 0.1667, 0.5351], ["Si", 0.1667, 0.5, 0.4933], ["Si", 0.3333, 0.8333, 0.4933], ["Si", 0.1667, 1.0, 0.4933], ["Si", 0.3333, 0.3333, 0.4933], ["Si", 0.5, 0.6667, 0.4933], ["Si", 0.5, 0.1667, 0.4933], ["Si", 0.6667, 0.5, 0.4933], ["Si", 0.8333, 0.8333, 0.4933], ["Si", 0.6667, 1.0, 0.4933], ["Si", 0.8333, 0.3333, 0.4933], ["Si", 0.0, 0.6667, 0.4933], ["Si", 0.0, 0.1667, 0.4933], ["C", 0.1667, 0.6667, 0.4794], ["C", 0.3333, 0.0, 0.4794], ["C", 0.1667, 0.1667, 0.4794], ["C", 0.3333, 0.5, 0.4794], ["C", 0.5, 0.8333, 0.4794], ["C", 0.5, 0.3333, 0.4794], ["C", 0.6667, 0.6667, 0.4794], ["C", 0.8333, 0.0, 0.4794], ["C", 0.6667, 0.1667, 0.4794], ["C", 0.8333, 0.5, 0.4794], ["C", 0.0, 0.8333, 0.4794], ["C", 0.0, 0.3333, 0.4794], ["Si", 0.1667, 0.6667, 0.4378], ["Si", 0.3333, 0.0, 0.4378], ["Si", 0.1667, 0.1667, 0.4378], ["Si", 0.3333, 0.5, 0.4378], ["Si", 0.5, 0.8333, 0.4378], ["Si", 0.5, 0.3333, 0.4378], ["Si", 0.6667, 0.6667, 0.4378], ["Si", 0.8333, 0.0, 0.4378], ["Si", 0.6667, 0.1667, 0.4378], ["Si", 0.8333, 0.5, 0.4378], ["Si", 0.0, 0.8333, 0.4378], ["Si", 0.0, 0.3333, 0.4378], ["C", 1.0, 0.5, 0.424], ["C", 0.1667, 0.8333, 0.424], ["C", 0.0, 0.0, 0.424], ["C", 0.1667, 0.3333, 0.424], ["C", 0.3333, 0.6667, 0.424], ["C", 0.3333, 0.1667, 0.424], ["C", 0.5, 0.5, 0.424], ["C", 0.6667, 0.8333, 0.424], ["C", 0.5, 1.0, 0.424], ["C", 0.6667, 0.3333, 0.424], ["C", 0.8333, 0.6667, 0.424], ["C", 0.8333, 0.1667, 0.424], ["Si", 1.0, 0.5, 0.3823], ["Si", 0.1667, 0.8333, 0.3823], ["Si", 0.0, 0.0, 0.3823], ["Si", 0.1667, 0.3333, 0.3823], ["Si", 0.3333, 0.6667, 0.3823], ["Si", 0.3333, 0.1667, 0.3823], ["Si", 0.5, 0.5, 0.3823], ["Si", 0.6667, 0.8333, 0.3823], ["Si", 0.5, 1.0, 0.3823], ["Si", 0.6667, 0.3333, 0.3823], ["Si", 0.8333, 0.6667, 0.3823], ["Si", 0.8333, 0.1667, 0.3823], ["C", 0.1667, 0.6667, 0.3684], ["C", 0.3333, 0.0, 0.3684], ["C", 0.1667, 0.1667, 0.3684], ["C", 0.3333, 0.5, 0.3684], ["C", 0.5, 0.8333, 0.3684], ["C", 0.5, 0.3333, 0.3684], ["C", 0.6667, 0.6667, 0.3684], ["C", 0.8333, 0.0, 0.3684], ["C", 0.6667, 0.1667, 0.3684], ["C", 0.8333, 0.5, 0.3684], ["C", 0.0, 0.8333, 0.3684], ["C", 0.0, 0.3333, 0.3684], ["H", 0.1667, 0.6667, 0.3448], ["H", 0.3333, 0.0, 0.3448], ["H", 0.1667, 0.1667, 0.3448], ["H", 0.3333, 0.5, 0.3448], ["H", 0.5, 0.8333, 0.3448], ["H", 0.5, 0.3333, 0.3448], ["H", 0.6667, 0.6667, 0.3448], ["H", 0.8333, 0.0, 0.3448], ["H", 0.6667, 0.1667, 0.3448], ["H", 0.8333, 0.5, 0.3448], ["H", 0.0, 0.8333, 0.3448], ["H", 0.0, 0.3333, 0.3448], ["Si", 0.0055, 0.5052, 0.999], ["Si", 0.1678, 0.8299, 0.0003], ["Si", 0.0054, 0.0063, 0.9987], ["Si", 0.1697, 0.3365, 0.9999], ["Si", 0.3391, 0.6648, 0.9993], ["Si", 0.3286, 0.161, 0.9993], ["Si", 0.5039, 0.4987, 0.9994], ["Si", 0.6644, 0.8339, 0.0011], ["Si", 0.4988, 0.998, 0.0011], ["Si", 0.6673, 0.334, 0.0002], ["Si", 0.8341, 0.6704, 0.998], ["Si", 0.8312, 0.1669, 0.9998], ["C", 0.1704, 0.6663, 0.014], ["C", 0.3322, 0.9983, 0.0142], ["C", 0.1683, 0.1693, 0.0137], ["C", 0.3373, 0.4993, 0.0139], ["C", 0.4998, 0.8332, 0.015], ["C", 0.4989, 0.3297, 0.013], ["C", 0.6679, 0.6677, 0.0134], ["C", 0.8358, 0.002, 0.0128], ["C", 0.6671, 0.1673, 0.014], ["C", 0.8354, 0.5025, 0.0124], ["C", 0.0022, 0.8361, 0.0122], ["C", 0.9993, 0.3339, 0.0126], ["Si", 0.1675, 0.6665, 0.0554], ["Si", 0.3329, 0.9995, 0.0556], ["Si", 0.1671, 0.1671, 0.0553], ["Si", 0.3343, 0.5, 0.0553], ["Si", 0.4992, 0.8327, 0.0559], ["Si", 0.4992, 0.3323, 0.0551], ["Si", 0.6666, 0.6666, 0.0552], ["Si", 0.8341, 0.0007, 0.0552], ["Si", 0.6668, 0.1668, 0.0557], ["Si", 0.8338, 0.5007, 0.0548], ["Si", 0.0002, 0.8338, 0.0548], ["Si", 0.9995, 0.3334, 0.055], ["C", 0.1667, 0.5, 0.0693], ["C", 0.3333, 0.8333, 0.0693], ["C", 0.1667, 1.0, 0.0693], ["C", 0.3333, 0.3333, 0.0693], ["C", 0.5, 0.6667, 0.0693], ["C", 0.5, 0.1667, 0.0693], ["C", 0.6667, 0.5, 0.0693], ["C", 0.8333, 0.8333, 0.0693], ["C", 0.6667, 1.0, 0.0693], ["C", 0.8333, 0.3333, 0.0693], ["C", 0.0, 0.6667, 0.0693], ["C", 0.0, 0.1667, 0.0693], ["Si", 0.1667, 0.5, 0.1111], ["Si", 0.3333, 0.8333, 0.1111], ["Si", 0.1667, 1.0, 0.1111], ["Si", 0.3333, 0.3333, 0.1111], ["Si", 0.5, 0.6667, 0.1111], ["Si", 0.5, 0.1667, 0.1111], ["Si", 0.6667, 0.5, 0.1111], ["Si", 0.8333, 0.8333, 0.1111], ["Si", 0.6667, 1.0, 0.1111], ["Si", 0.8333, 0.3333, 0.1111], ["Si", 0.0, 0.6667, 0.1111], ["Si", 0.0, 0.1667, 0.1111], ["C", 0.1667, 0.6667, 0.125], ["C", 0.3333, 0.0, 0.125], ["C", 0.1667, 0.1667, 0.125], ["C", 0.3333, 0.5, 0.125], ["C", 0.5, 0.8333, 0.125], ["C", 0.5, 0.3333, 0.125], ["C", 0.6667, 0.6667, 0.125], ["C", 0.8333, 0.0, 0.125], ["C", 0.6667, 0.1667, 0.125], ["C", 0.8333, 0.5, 0.125], ["C", 0.0, 0.8333, 0.125], ["C", 0.0, 0.3333, 0.125], ["Si", 0.1667, 0.6667, 0.1666], ["Si", 0.3333, 0.0, 0.1666], ["Si", 0.1667, 0.1667, 0.1666], ["Si", 0.3333, 0.5, 0.1666], ["Si", 0.5, 0.8333, 0.1666], ["Si", 0.5, 0.3333, 0.1666], ["Si", 0.6667, 0.6667, 0.1666], ["Si", 0.8333, 0.0, 0.1666], ["Si", 0.6667, 0.1667, 0.1666], ["Si", 0.8333, 0.5, 0.1666], ["Si", 0.0, 0.8333, 0.1666], ["Si", 0.0, 0.3333, 0.1666], ["C", 1.0, 0.5, 0.1804], ["C", 0.1667, 0.8333, 0.1804], ["C", 0.0, 0.0, 0.1804], ["C", 0.1667, 0.3333, 0.1804], ["C", 0.3333, 0.6667, 0.1804], ["C", 0.3333, 0.1667, 0.1804], ["C", 0.5, 0.5, 0.1804], ["C", 0.6667, 0.8333, 0.1804], ["C", 0.5, 1.0, 0.1804], ["C", 0.6667, 0.3333, 0.1804], ["C", 0.8333, 0.6667, 0.1804], ["C", 0.8333, 0.1667, 0.1804], ["Si", 1.0, 0.5, 0.2221], ["Si", 0.1667, 0.8333, 0.2221], ["Si", 0.0, 0.0, 0.2221], ["Si", 0.1667, 0.3333, 0.2221], ["Si", 0.3333, 0.6667, 0.2221], ["Si", 0.3333, 0.1667, 0.2221], ["Si", 0.5, 0.5, 0.2221], ["Si", 0.6667, 0.8333, 0.2221], ["Si", 0.5, 1.0, 0.2221], ["Si", 0.6667, 0.3333, 0.2221], ["Si", 0.8333, 0.6667, 0.2221], ["Si", 0.8333, 0.1667, 0.2221], ["C", 0.1667, 0.6667, 0.236], ["C", 0.3333, 0.0, 0.236], ["C", 0.1667, 0.1667, 0.236], ["C", 0.3333, 0.5, 0.236], ["C", 0.5, 0.8333, 0.236], ["C", 0.5, 0.3333, 0.236], ["C", 0.6667, 0.6667, 0.236], ["C", 0.8333, 0.0, 0.236], ["C", 0.6667, 0.1667, 0.236], ["C", 0.8333, 0.5, 0.236], ["C", 0.0, 0.8333, 0.236], ["C", 0.0, 0.3333, 0.236], ["H", 0.1667, 0.6667, 0.2596], ["H", 0.3333, 0.0, 0.2596], ["H", 0.1667, 0.1667, 0.2596], ["H", 0.3333, 0.5, 0.2596], ["H", 0.5, 0.8333, 0.2596], ["H", 0.5, 0.3333, 0.2596], ["H", 0.6667, 0.6667, 0.2596], ["H", 0.8333, 0.0, 0.2596], ["H", 0.6667, 0.1667, 0.2596], ["H", 0.8333, 0.5, 0.2596], ["H", 0.0, 0.8333, 0.2596], ["H", 0.0, 0.3333, 0.2596], ["O", 0.3354, 0.8345, 0.9211], ["Y", 0.6334, 0.4809, 0.8576], ["O", 0.1379, 0.2823, 0.7002], ["O", 0.9162, 0.7675, 0.7975], ["Y", 0.3204, 0.9291, 0.745], ["O", 0.5979, 0.8342, 0.9125], ["O", 0.6672, 0.3248, 0.9632], ["O", 0.6238, 0.8842, 0.7143], ["O", 0.1987, 0.6206, 0.6936], ["O", 0.271, 0.0394, 0.9128], ["O", 0.1162, 0.8173, 0.8664], ["Y", 0.3546, 0.9587, 0.8764], ["O", 0.6169, 0.678, 0.8404], ["N", 0.8493, 0.1387, 0.8946], ["Y", 0.0132, 0.5533, 0.8712], ["Y", 0.3522, 0.5475, 0.8511], ["O", 0.8138, 0.66, 0.6412], ["O", 0.6956, 0.4611, 0.8088], ["O", 0.5045, 0.5099, 0.6382], ["Y", 0.6905, 0.2073, 0.6702], ["O", 0.3337, 0.2059, 0.7026], ["O", 0.9028, 0.922, 0.8546], ["O", 0.9472, 0.554, 0.7636], ["Al", 0.1511, 0.0872, 0.9305], ["O", 0.0486, 0.1525, 0.8111], ["O", 0.3255, 0.1816, 0.6408], ["Al", 0.1671, 0.6412, 0.6569], ["Al", 0.9628, 0.8288, 0.8792], ["O", 0.1714, 0.3446, 0.9641], ["O", 0.6379, 0.7874, 0.779], ["Y", 0.1274, 0.0897, 0.729], ["O", 0.6821, 0.0015, 0.8266], ["Al", 0.8242, 0.5356, 0.7359], ["Y", 0.2954, 0.1963, 0.8056], ["O", 0.6901, 0.5763, 0.75], ["Al", 0.4908, 0.8323, 0.9433], ["O", 0.0139, 0.0279, 0.9623], ["O", 0.7257, 0.3456, 0.7281], ["Y", 0.6966, 0.1122, 0.7389], ["Y", 0.6467, 0.1907, 0.8134], ["N", 0.3494, 0.6637, 0.9615], ["Y", 0.522, 0.3477, 0.729], ["O", 0.0298, 0.5223, 0.9628], ["Y", 0.7131, 0.5119, 0.9303], ["O", 0.5247, 0.0288, 0.7723], ["O", 0.1628, 0.5489, 0.9117], ["Y", 0.3312, 0.3576, 0.6697], ["N", 0.5046, 0.9985, 0.6467], ["O", 0.8283, 0.1694, 0.6398], ["O", 0.8594, 0.2173, 0.7008], ["Al", 0.1975, 0.6707, 0.9428], ["O", 0.5265, 0.4835, 0.9005], ["O", 0.007, 0.9876, 0.6409], ["O", 0.504, 0.0736, 0.7087], ["Y", 0.5492, 0.5503, 0.7923], ["Y", 0.9649, 0.1318, 0.6691], ["Al", 0.3278, 0.9781, 0.9438], ["O", 0.5146, 0.4906, 0.9633], ["O", 0.8393, 0.6399, 0.8854], ["Y", 0.9811, 0.8084, 0.6749], ["N", 0.4979, 0.0, 0.9629], ["O", 0.5866, 0.1392, 0.9097], ["O", 0.9073, 0.0326, 0.7592], ["Y", 0.6561, 0.8734, 0.8666], ["O", 0.098, 0.3545, 0.76], ["O", 0.9331, 0.9518, 0.7018], ["Y", 0.1293, 0.5347, 0.7912], ["O", 0.1638, 0.2468, 0.912], ["Y", 0.8199, 0.9687, 0.9325], ["O", 0.8808, 0.6327, 0.7036], ["Y", 0.5159, 0.8199, 0.6707], ["O", 0.8128, 0.1662, 0.9614], ["O", 0.328, 0.6634, 0.6403], ["O", 0.1804, 0.8223, 0.9635], ["Y", 0.4758, 0.8358, 0.8031], ["Al", 0.8768, 0.5826, 0.7982], ["Y", 0.0357, 0.1756, 0.8678], ["O", 0.3523, 0.589, 0.8048], ["O", 0.2572, 0.7697, 0.7812], ["Al", 0.7466, 0.236, 0.889], ["O", 0.165, 0.8095, 0.644], ["Al", 0.6546, 0.5119, 0.6579], ["O", 0.6525, 0.8456, 0.9655], ["Y", 0.3562, 0.4712, 0.9321], ["O", 0.4198, 0.7896, 0.8544], ["O", 0.2081, 0.0207, 0.7686], ["Y", 0.0529, 0.4132, 0.7163], ["Y", 0.3409, 0.0368, 0.6729], ["O", 0.1493, 0.3157, 0.6401], ["O", 0.7176, 0.3064, 0.8564], ["O", 0.8248, 0.2237, 0.7827], ["Y", 0.7533, 0.8112, 0.7352], ["O", 0.6726, 0.8348, 0.6414], ["N", 0.657, 0.3533, 0.6438], ["Y", 0.1462, 0.8435, 0.814], ["O", 0.3037, 0.1276, 0.9632], ["O", 0.1179, 0.4088, 0.8567], ["Al", 0.6448, 0.1641, 0.9468], ["O", 0.847, 0.3994, 0.9099], ["Y", 0.0057, 0.339, 0.931], ["Al", 0.9746, 0.1987, 0.7796], ["O", 0.0103, 0.5063, 0.6409], ["O", 0.8296, 0.6724, 0.9622], ["O", 0.1757, 0.9186, 0.7068], ["N", 0.3722, 0.0519, 0.829], ["O", 0.5587, 0.4928, 0.6912], ["N", 0.0179, 0.5958, 0.8235], ["Y", 0.838, 0.9135, 0.8072], ["O", 0.4154, 0.3898, 0.8345], ["O", 0.4116, 0.3404, 0.7697], ["O", 0.9915, 0.95, 0.9085]]}, "definitions": "The barrier for holes is the channel's valence edge less the insulator's, and that for electrons is the insulator's conduction edge less the channel's. By our own rule, the glass's valence edge passes over one filled level for every 20 anions, which in oxides usually puts it 0.2 to 0.7 eV under the highest, and with nitrogen can put it further. Its conduction edge passes over up to as many empty levels that are spread over fewer than ten atoms.", "run_times": ["r²SCAN and HSE06 on the channel's crystal (8 atoms): 8 s on 16 vCPUs (Intel Xeon).", "melt, quench and vibrations of the glass with PET-MAD, 6 runs (107 atoms): 1,390 to 1,645 s each on 4 vCPUs (AMD EPYC).", "r²SCAN relaxation of the glass in the DFT code, 6 runs (107 atoms): 167 to 929 s each on 16 vCPUs (Intel Xeon).", "levels of the glass in the DFT code, once with HSE06 and twice with dielectric-dependent PBE0, 6 runs (107 atoms): 273 to 462 s each on 16 vCPUs (Intel Xeon).", "melt and quench of the insulator on the channel with PET-MAD, 10 runs (279 atoms): 945 to 4,989 s each on 16 vCPUs (AMD EPYC).", "r²SCAN relaxation of the stack in the DFT code, 10 runs (375 atoms): 290 to 683 s each on 16 vCPUs (Intel Xeon)."]}